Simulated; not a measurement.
{"formula": "Sr6AmO8", "space_group": "Fm-3m", "property": "refractive index and optical absorption", "method": {"name": "r²SCAN by independent particles, moved to HSE06's gap, without excitons, local fields, phonons or spin–orbit coupling", "program": "dft", "known_error": "We have no test on magnets, and in our tests on 54 other crystals with direct gaps over 1.2 eV, it missed the refractive index measured below the gap by 3% on average."}, "notes": ["Spin–orbit coupling, which is left out, splits a partly filled f shell, and may change the gap and this spectrum markedly.", "The onsets share the error of HSE06's gap. We have no test on such magnets, and in our tests on four magnetic dioxides of actinides HSE06 missed the measured gap by 0.3 eV on average.", "The remaining notes are on the crystal's structure and ground state.", "Nearly all the compounds of Am from which the hull is built are copies of like elements' compounds, so a missing competing phase is likelier than usual.", "A partly filled 5f shell has several states in r²SCAN, and a calculation can end in one that is up to 0.1 eV per atom above the lowest, with another gap and another ranking of the magnetic orders. In our tests against measurement, r²SCAN bound trivalent americium too weakly, by about 0.8 eV for each Am atom, and tetravalent by 0.4. So it can make americium divalent where it really isn't.", "r²SCAN puts the filled 5f levels of americium too high and the empty ones too low, so the real gap may be much wider than r²SCAN's, as it was by 1.5 to 2 eV in our tests of three dioxides.", "r²SCAN can choose the wrong magnetic order, or give one to a crystal that really has none."], "caution": "Some of these results are doubtful; see the notes after them.", "structure": {"cell": {"a": 10.257}, "sites": [["Sr", "24d", 0, 0.25, 0.25], ["Am", "4a", 0, 0, 0], ["O", "8c", 0.25, 0.25, 0.25], ["O", "24e", 0.2186, 0, 0]], "relaxed_in": "r²SCAN", "starting_structure": "a guess, made by putting other elements into another crystal's structure, with its cell estimated from like compounds, by learned potentials and a fit to DFT's volumes"}, "values": {"refractive_index_at_long_wavelengths": 1.83, "electronic_permittivity": 3.34, "refractive_index_at_589_nm": 1.88, "abbe_number": null, "onset_of_direct_absorption_at_1_per_μm_eV": 2.7, "onset_above_band_gap_eV": 0.16, "onset_of_direct_absorption_at_10_per_μm_eV": 2.77, "direct_absorption_at_589_nm_per_μm": 0, "efficiency_of_an_ideal_solar_cell_0.5_μm_thick_by_direct_absorption_percent": 5.6}, "ground_state": {"method": "r²SCAN", "program": "dft", "energy_above_hull_meV_per_atom": 39, "magnetic_order": "ferromagnetic"}, "notes_on_the_results": {"notes": ["Every transition is moved up by 1.70 eV, which makes the least direct gap 2.70 eV, as in HSE06. The band gap in HSE06 is 2.54 eV, and without phonons nothing is absorbed between the two.", "The transition across r²SCAN's least direct gap, at X, is forbidden or nearly so: its Kane energy 2|p|²/m is under 0.01 eV. No transition at that point up to 3.0 eV higher has a mean Kane energy of 1 eV. But absorption is strong just above that gap, so the transition across the least direct gap doesn't describe the edge.", "The polarisations' onsets lie close together: their spread, from where one reaches 1 per μm to where all do, is 0.03 eV.", "Up to 10 eV, the mean ε₂, smoothed by 0.1 eV, has peaks of 0.93 at 2.8 eV, 3.2 at 6.3 eV and 2.8 at 8.0 eV.", "The mean index rises by 0.0958 from 656 to 486 nm, for an Abbe number of 9.2, which doesn't count, since the crystal absorbs at or near those wavelengths.", "The mean indices, the absorption, its onsets and the efficiency are from n and k averaged over the three principal polarisations, whose permittivities are the eigenvalues of the complex tensor. The electronic permittivity is the mean of those eigenvalues in the static limit, and so needn't be the mean index squared.", "Sunlight (AM1.5G) offers 5.7 mA/cm² above the band gap of 2.54 eV, of which a film 500 nm thick on a mirror, with no reflection at its front, absorbs 2.7 by direct transitions. With only the radiative loss of a perfect absorber with that gap, a film's efficiency would be 5.6%. That is as uncertain as the absorption near the edge.", "The shift exceeds the gap that it corrects, so the strength of the absorption near the edge is uncertain. Where that absorption is strong, the index is uncertain too, even at long wavelengths. In a magnet one shift for all transitions is crude, and those within an ion's own shell, which colour many such crystals, are missing. Its magnetic order, with its orbitals, has less symmetry than the given structure, and so adds to any difference between polarisations. Domains, or warmth, would average that part out. With Am, spin–orbit coupling could lower the edge by anything from almost nothing to about 1.2 eV, and no value from this spectrum is corrected for that. If p, d or f levels of Am form a band edge, spin–orbit coupling mixes them, which can brighten a weak or forbidden transition, though not one that parity forbids. r²SCAN misplaces the f levels of Am, so the transitions from or to them are unreliable.", "The order of its orbitals, or a slight distortion, splits polarisations that the given structure makes alike, so the spread of the onsets is unsure, and the birefringence may owe something to that order.", "The remaining notes are on the crystal's structure and ground state.", "The ground state's moments on americium are the spins alone, without the orbital moments that spin–orbit coupling brings. The real moments on americium, and their order, may be quite different, or they may vanish.", "A distortion to a lower symmetry strains the crystal by up to 0.7% and shifts atoms by up to 0.05 Å, which is averaged out in the structure that is given."]}, "run_times": {"this_property": ["HSE06 single point with band energies, 2 runs (15 atoms, 3×3×3 k-mesh, bands at 6 k-points, spin-polarised): 2.4 to 2.6 min each on 16 vCPUs.", "PBEsol+U single point, 2 runs (15 atoms, 2×2×2 k-mesh, spin-polarised): 5 to 7 s each on 4 vCPUs (AMD EPYC).", "PBEsol+U search for the lowest filling of the orbitals (15 atoms, 2×2×2 k-mesh, spin-polarised, light settings): 92 s on 4 vCPUs (Intel Xeon).", "r²SCAN single point with independent-particle optics, 2 runs (15 atoms, 5×5×5 k-mesh, spin-polarised): 37 s (1 k-point for the optics, 63 empty bands) and 4.5 min (96 empty bands, k·p interpolation between the k-points) on 4 vCPUs (AMD EPYC).", "Together these used 1.8 vCPU-hours."]}}